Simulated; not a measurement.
{"formula": "WCo2Ni", "space_group": "P4/mmm", "property": "magnetic ground state among collinear orders", "method": {"name": "r²SCAN", "program": "dft", "known_error": "On metals of V to Ni other than oxides and halides in our tests, it told rightly whether a magnet has a net moment or is an antiferromagnet in 82 of 96, made strong magnets' net moments 14% too large on average, and gave moments to 13 of 22 that have no magnetic order. Its competing phases and elements may have used any of our builds. Put on one zero, their energies agreed within 0.13 meV per atom in nine of ten, but about one magnetic run in fifty ended in another state."}, "notes": ["The moments are spins alone, and a site's is that within a sphere whose radius is about 0.4 of its atom's shortest bond.", "The values with spin–orbit coupling rest on a further run, with no atom moved and the spins started along c. All the others leave it out.", "r²SCAN puts the magnetic metals Cr, Fe and Co too low in energy beside many of their compounds, so one that has been made can seem unstable, most of all where that element is among its competing phases.", "Plain r²SCAN's moments in the antiferromagnetic metals that we tested were about right where the measured ones are large, but 1 to 2 μB too high where those are about 2 μB or less. Plain r²SCAN also gives moments, small or large, to many metals that have no magnetic order."], "caution": "Some of these results are doubtful; see the notes after them.", "structure": {"cell": {"a": 3.639, "c": 3.475}, "sites": [["W", "1a", 0, 0, 0], ["Co", "2e", 0, 0.5, 0.5], ["Ni", "1c", 0.5, 0.5, 0]], "relaxed_in": "r²SCAN", "starting_structure": "a calculated one from the Alexandria database"}, "values": {"magnetic_order": "antiferromagnetic", "kind_of_order_is_decided_in_this_method": true, "net_moment_μB_per_formula_unit": 0.0, "site_moments_μB": {"Co": [0.88, -0.88]}, "with_spin_orbit": {"sizes_of_spin_moments_μB": {"Co": 0.89}}, "without_it_on_the_same_k_points": {"sizes_of_spin_moments_μB": {"Co": 0.89}}, "list_of_orders": [{"order": "the ground state's order (spins opposed in none of the Co–Co pairs at 2.56 Å and all at 3.47 Å)", "energy_meV_per_magnetic_atom": -17.1}, {"order": "spins opposed in half of the Co–Co pairs at 2.56 Å and none at 3.47 Å", "energy_meV_per_magnetic_atom": -7.8}, {"order": "spins opposed in half of the Co–Co pairs at 2.56 Å and all at 3.47 Å", "energy_meV_per_magnetic_atom": -4.8}, {"order": "no moments", "energy_meV_per_magnetic_atom": 0}]}, "ground_state": {"method": "r²SCAN", "program": "dft", "energy_above_hull_meV_per_atom": 149}, "notes_on_the_results": {"notes": ["By their coarse meshes of k-points, the list's energies can be several meV off.", "Spins are parallel out to 2.57 Å, and opposed in all of the Co–Co pairs at 3.47 Å and in none at 3.64 Å. The spins form alternating (001) layers, 3.5 Å apart.", "This is the lowest state found from eight collinear starts. The list's distances and energies, per Co, are from rougher runs with fewer k-points, on the structure relaxed from parallel spins. With the two compared states relaxed and with the full k-points, this state lies 18.7 meV per Co below the state without moments."]}}